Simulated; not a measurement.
{"formula": "Ta5Nb4Pt", "space_group": "P4/mmm", "property": "optical response and colour of a metal", "method": {"name": "r²SCAN", "program": "dft", "known_error": "In our tests on 21 metals, its reflectance near 633 nm missed the measured one by 4 percentage points in the median, but by 19 to 28 in copper, TiN and AuAl₂, and in an earlier test by 38 in VN."}, "notes": ["The spectrum is that of independent particles, without local fields or spin–orbit coupling. The free electrons' damping isn't calculated, but taken as 0.1 eV. The transitions between bands are smeared by 0.1 eV, and their lifetimes, which would smooth peaks and dips, are left out.", "A reflectance is a flat surface's at normal incidence, and the colour is that of its mirror reflection in daylight. They and ε are means over polarisations. The film is free-standing and has that mean ε, and the sunlight is AM1.5G. The sphere is far smaller than the wavelength, and a value for a range is a mean over photon energy.", "The lowest plasmon is taken as the first energy at which ε₁ rises through zero with an ε₂ under 2, or under 5 if that zero is sharp. The strongest peak of energy loss can lie far higher. Over 8 eV ε₁ often grazes zero, so the plasmon can be many eV wide, and another zero could have counted. Its energy hasn't been tested against measurement."], "structure": {"cell": {"a": 3.307, "c": 16.192}, "sites": [["Ta", "1a", 0, 0, 0], ["Ta", "2g", 0, 0, 0.2053], ["Ta", "2g", 0, 0, 0.4025], ["Nb", "2h", 0.5, 0.5, 0.1013], ["Nb", "2h", 0.5, 0.5, 0.3051], ["Pt", "1d", 0.5, 0.5, 0.5]], "relaxed_in": "r²SCAN", "starting_structure": "a calculated one from the Alexandria database"}, "values": {"unscreened_plasma_energy_of_free_electrons_eV": 5.85, "least_unscreened_plasma_energy_over_polarisations_eV": 4.57, "polarisation_of_plasmon_and_onset": "across c", "lowest_plasmon_eV": 21.77, "interband_onset_eV": null, "reflectance_percent": {"450 nm": 49, "550 nm": 56, "633 nm": 63, "650 nm": 64}, "permittivity_at_633_nm": {"ε1": -8.1, "ε2": 18}, "interband_ε2": {"0.5 eV": 121, "0.75 eV": 64, "1 eV": 42, "1.25 eV": 37, "1.5 eV": 23, "2 eV": 18, "3 eV": 15, "5 eV": 18}, "plasmonic_quality_−ε1/ε2_at_633_nm": 0.45, "colour_CIELAB": {"L*": 80, "a*": 3, "b*": 7, "C*": 8}, "sunlight_absorbed_by_an_opaque_piece_percent": 32, "daylight_through_a_10_nm_film_percent": 26, "width_of_hyperbolic_range_eV": 0.0, "absorption_of_a_small_sphere_in_water_um2_per_um3": {"400 to 700 nm": 16, "700 to 1350 nm": 3.5}, "mean_interband_ε2_from_800_to_2500_nm": 51}, "ground_state": {"method": "r²SCAN", "program": "dft", "energy_above_hull_meV_per_atom": 64, "magnetic_order": "none"}, "notes_on_the_results": {"notes": ["The free electrons' plasma energy is 5.85 eV (6.4 across c and 4.6 along c). The plasmon is given for light polarised across c, where the crystal conducts best. That polarisation's ε₁ first rises through zero at 2.80 eV, but with an ε₂ of 15 that is too damped to count as a plasmon. The lowest zero that is sharp, or has little loss, is the plasmon at 21.77 eV.", "Up to 8 eV, the mean ε₂ of the transitions between bands has a local peak of 19 at 4.9 eV. For light polarised across c, the ε₂ of the transitions between bands is already over 1 at 0.3 eV, the lowest energy that is looked at, so no onset is given. A clear window, in which it stays under 1 just above the plasmon, is looked for only where the plasmon lies under 5 eV.", "The absorption of a small sphere of it in water has no strong, clear peak between 0.5 and 5 eV. The sphere's plasmon needs ε₁ near −3.5 and a small ε₂.", "From 3.27 eV to 3.40 eV, ε₁ is negative for one polarisation and positive for another, and that is the widest of several such stretches. But to count as hyperbolic it has to be larger in size than ε₂ in both, and no such range is 0.05 eV wide. Within that stretch it comes nearest at 3.36 eV, where ε is −0.12 + 15i across c and 1.5 + 15i along c."]}, "run_times": {"this_property": ["r²SCAN single point with independent-particle optics (10 atoms, 324 k-points, 162-point k-mesh for the optics, 174 bands, k·p interpolation between the k-points): 1.8 min on 4 vCPUs (AMD EPYC)."]}}